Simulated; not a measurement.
{"formula": "FeCo5", "space_group": "Cmmm", "property": "optical response and colour of a metal", "method": {"name": "r²SCAN", "program": "dft", "known_error": "In our tests on 21 metals, its reflectance near 633 nm missed the measured one by 4 percentage points in the median, but by 19 to 28 in copper, TiN and AuAl₂, and in an earlier test by 38 in VN."}, "notes": ["The spectrum is that of independent particles, without local fields or spin–orbit coupling. The free electrons' damping isn't calculated, but taken as 0.1 eV. The transitions between bands are smeared by 0.1 eV, and their lifetimes, which would smooth peaks and dips, are left out.", "A reflectance is a flat surface's at normal incidence, and the colour is that of its mirror reflection in daylight. They and ε are means over polarisations. The film is free-standing and has that mean ε, and the sunlight is AM1.5G. The sphere is far smaller than the wavelength, and a value for a range is a mean over photon energy. The dip is the lowest clear local minimum from 390 to 750 nm, and its place is only rough.", "These are the figures of the magnetic order that is given, and can change much with that order. The plasma energy and colour can be far off if the moments are false.", "The lowest plasmon is taken as the first energy at which ε₁ rises through zero with an ε₂ under 2, or under 5 if that zero is sharp. The strongest peak of energy loss can lie far higher.", "The remaining notes are on the crystal's structure and ground state.", "r²SCAN puts the magnetic metals Cr, Fe and Co too low in energy beside many of their compounds, so one that has been made can seem unstable, most of all where that element is among its competing phases.", "r²SCAN can give a metal moments that are too large, or that the real one lacks, and can choose the wrong order."], "caution": "The crystal's structure or ground state is in some doubt; see the notes after the results.", "structure": {"cell": {"a": 2.811, "b": 11.928, "c": 3.978}, "sites": [["Fe", "2a", 0, 0, 0], ["Co", "2c", 0.5, 0, 0.5], ["Co", "4i", 0, 0.3347, 0], ["Co", "4j", 0, 0.1678, 0.5]], "relaxed_in": "r²SCAN", "starting_structure": "a calculated one from the Alexandria database"}, "values": {"unscreened_plasma_energy_of_free_electrons_eV": 7.69, "least_unscreened_plasma_energy_over_polarisations_eV": 7.18, "polarisation_of_plasmon_and_onset": "along c", "lowest_plasmon_eV": 6.69, "interband_onset_eV": null, "reflectance_percent": {"450 nm": 53, "550 nm": 51, "633 nm": 48, "650 nm": 49}, "permittivity_at_633_nm": {"ε1": -0.68, "ε2": 13}, "dip_in_reflectance": {"wavelength_nm": 620, "reflectance_percent": 47}, "interband_ε2": {"0.5 eV": 47, "0.75 eV": 26, "1 eV": 16, "1.25 eV": 11, "1.5 eV": 8.1, "2 eV": 13, "3 eV": 18, "5 eV": 4.3}, "plasmonic_quality_−ε1/ε2_at_633_nm": 0.05, "colour_CIELAB": {"L*": 76, "a*": -1, "b*": -3, "C*": 3}, "sunlight_absorbed_by_an_opaque_piece_percent": 31, "daylight_through_a_10_nm_film_percent": 27, "width_of_hyperbolic_range_eV": 0.0, "absorption_of_a_small_sphere_in_water_um2_per_um3": {"400 to 700 nm": 15, "700 to 1350 nm": 5.0}, "mean_interband_ε2_from_800_to_2500_nm": 19}, "ground_state": {"method": "r²SCAN", "program": "dft", "energy_above_hull_meV_per_atom": 3, "magnetic_order": "ferromagnetic"}, "notes_on_the_results": {"notes": ["The free electrons' plasma energy is 7.69 eV (7.9 along a, 7.2 along b and 8.0 along c). The plasmon is given for light polarised along c, where the crystal conducts best. That polarisation's ε₁ first rises through zero at 1.92 eV, but with an ε₂ of 12 that is too damped to count as a plasmon. The lowest zero that is sharp, or has little loss, is the plasmon at 6.69 eV. By axis, the lowest plasmons are: none under 8 eV (a zero at 2.00 eV is too damped) along a, none under 8 eV (a zero at 2.07 eV is too damped) along b and 6.69 eV (a zero at 1.92 eV is too damped) along c.", "Up to 8 eV, the mean ε₂ of the transitions between bands has local peaks of 18 at 3.1 eV and 7.8 at 7.2 eV. For light polarised along c, the ε₂ of the transitions between bands is already over 1 at 0.3 eV, the lowest energy that is looked at, so no onset is given. A clear window, in which it stays under 1 just above the plasmon, is looked for only where the plasmon lies under 5 eV.", "At 633 nm, by axis, ε is −0.59 + 14i along a, −2.2 + 12i along b and 0.70 + 13i along c. Depending on the polarisation, it reflects 48% along a, 49% along b and 45% along c, a contrast of 4 points.", "Between 0.5 and 5 eV, a small sphere of it in water absorbs with its most prominent peak at 1.82 eV, where its cross-section for each volume is 18 μm² per μm³ and ε is −2.7 + 9.8i for the polarisation that absorbs most. By 5 eV that cross-section has risen further, to 117. The sphere's plasmon needs ε₁ near −3.5 and a small ε₂.", "From 2.11 eV to 2.58 eV, ε₁ is negative for one polarisation and positive for another, and that is the widest of several such stretches. But to count as hyperbolic it has to be larger in size than ε₂ in both, and no such range is 0.05 eV wide. Within that stretch it comes nearest at 2.39 eV, where ε is −0.88 + 18i along a, 0.33 + 17i along b and 0.80 + 18i along c.", "The remaining notes are on the crystal's structure and ground state.", "The crystal's relaxation moved far from the starting structure.", "The crystal's relaxation began in space group Amm2 with 6 atoms in the primitive cell, and ended within 0.03 Å of the higher symmetry of space group Cmmm."]}, "run_times": {"this_property": ["r²SCAN single point with independent-particle optics (6 atoms, 1,512 k-points, 756-point k-mesh for the optics, 113 bands, k·p interpolation between the k-points, spin-polarised): 2.0 min on 16 vCPUs (AMD EPYC)."]}}